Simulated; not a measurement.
{"formula": "CaMg2TeO6", "space_group": "R3", "property": "effective masses", "method": {"name": "r²SCAN without spin–orbit coupling or phonons, as the bare bands' conductivity masses, averaged over each edge's carriers at 300 K", "program": "The DFT code and BoltzTraP2 26.3.1", "known_error": "We have no test on bands as narrow as its holes', whose masses depend strongly on the functional, and whose real carriers often hop as small polarons, while in our tests the electrons' masses of 12 semiconductors were 8% off HSE06's."}, "notes": ["A carrier's mass is the harmonic mean over directions.", "The distance to the next band is the least at one k-point, among the states within 0.1 eV of the edge.", "Coordinates of k are in the reciprocal axes of the conventional cell.", "The remaining notes are on the crystal's structure and ground state.", "The gap in r²SCAN is typically 20 to 30% too narrow, by our tests."], "values": {"electron_mass_mₑ": 0.53, "electron_masses_by_direction_mₑ": {"in the ab plane": 0.51, "along c": 0.58}, "electron_density_of_states_mass_mₑ": 0.52, "effective_density_of_conduction_states_at_300_K_per_cm3": 9.3e+18, "conduction_bottom_at": "Γ", "distance_to_the_next_conduction_band_eV": 3.69, "hole_mass_mₑ": 8.5, "hole_masses_by_direction_mₑ": {"in the ab plane": 8.0, "along c": 9.6}, "hole_density_of_states_mass_mₑ": 26, "effective_density_of_valence_states_at_300_K_per_cm3": 3.3e+21, "valence_top_at": "near k = (0.22, 0.23, 0.78)", "distance_to_the_next_valence_band_eV": 0.01}, "structure": {"cell": {"a": 5.295, "c": 14.387}, "sites": [["Ca", "3a", 0, 0, 0], ["Mg", "3a", 0, 0, 0.2115], ["Mg", "3a", 0, 0, 0.7214], ["Te", "3a", 0, 0, 0.5185], ["O", "9b", 0.0248, 0.3436, 0.1175], ["O", "9b", 0.0714, 0.7004, 0.272]], "relaxed_in": "r²SCAN", "starting_structure": "a calculated one from the Alexandria database"}, "ground_state": {"method": "r²SCAN", "program": "dft", "energy_above_hull_meV_per_atom": 49, "magnetic_order": "none"}, "run_times": {"this_property": ["r²SCAN single point with band energies, 2 runs (10 atoms, 98 k-points): 6 s (bands at 1 k-point) and 14 s (bands at 78 k-points) on 4 vCPUs (AMD EPYC).", "r²SCAN single point with band energies, 4 runs (10 atoms, 98 k-points): from 11 s (bands at 204 k-points) to 14 s (bands at 320 k-points) on 16 vCPUs (AMD EPYC), summing to 50 s.", "BoltzTraP2, band interpolation and Boltzmann transport (10 atoms, 4 bands, 532 irreducible k-points): 7 s on 4 vCPUs (AMD EPYC).", "Together these used 15 vCPU-minutes."]}}